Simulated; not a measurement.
{"formula": "RaSi4O9", "space_group": "P-6c2", "property": "band gap", "method": {"name": "HSE06, without phonons or spin–orbit coupling, but for the values that name the coupling", "program": "dft"}, "notes": ["The change that spin–orbit coupling makes to the gap is from HSE06 made self-consistent with it.", "The remaining notes are on the crystal's structure and ground state.", "Nearly all the compounds of Ra from which the hull is built are copies of like elements' compounds, so a missing competing phase is likelier than usual."], "structure": {"cell": {"a": 6.57, "c": 9.372}, "sites": [["Ra", "2a", 0, 0, 0], ["Si", "2c", "1/3", "2/3", 0], ["Si", "6k", 0.4577, 0.0333, 0.25], ["O", "6k", 0.4045, 0.255, 0.25], ["O", "12l", 0.1104, 0.4439, 0.1076]], "relaxed_in": "r²SCAN", "starting_structure": "a guess, made by putting other elements into another crystal's structure, with its cell estimated from like compounds, by learned potentials and a fit to DFT's volumes"}, "values": {"band_gap_eV": 6.06, "gap_type": "indirect", "valence_top_at": "K", "conduction_bottom_at": "Γ", "least_direct_gap_eV": 6.21, "least_direct_gap_at": "Γ", "band_gap_with_spin_orbit_eV": 6.07, "least_direct_gap_with_spin_orbit_eV": 6.21}, "ground_state": {"method": "r²SCAN", "program": "dft", "energy_above_hull_meV_per_atom": 10, "band_gap_eV": 4.95, "band_gap_with_spin_orbit_eV": 4.96, "magnetic_order": "none"}, "notes_on_the_results": {"on_the_method": {"known_error": "In our tests on 19 crystals other than halides to which it gave over 6 eV, HSE06 missed the measured gap, mostly an edge of absorption, by 0.65 eV on average, and was usually too narrow."}}, "run_times": {"this_property": ["HSE06 single point with band energies (28 atoms, 18 k-points, bands at 2 k-points): 22 s on 32 vCPUs (Intel Xeon).", "HSE06 single point (28 atoms, 18 k-points): 42 s on 16 vCPUs (Intel Xeon).", "HSE06+SOC single point (28 atoms, 18 k-points): 4.8 min on 32 vCPUs (Intel Xeon).", "Together these used 3.0 vCPU-hours."]}}